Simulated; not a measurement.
{"formula": "CoNb3Te8", "space_group": "P-6m2", "property": "relaxed structure and formation energy", "method": {"name": "r²SCAN+rVV10", "program": "dft", "known_error": "On layered crystals in our tests, it missed measured formation enthalpies by 0.08 eV per atom and volumes by 1.9% on average. Its competing phases and elements may have used any of our builds. Put on one zero, their energies agreed within 0.13 meV per atom in nine of ten, but about one magnetic run in fifty ended in another state."}, "notes": ["A learned potential took the relaxation's first steps, and DFT finished it. No distortion of lower symmetry was looked for, except any that an order of spins or orbitals brings, so the crystal may be unstable against one.", "The values with spin–orbit coupling rest on a further run, with no atom moved and the spins started along c. All the others leave it out.", "The hull is built from a list of measured and predicted phases of these elements, in the same method. Most of those were relaxed by a learned potential and then loosely by DFT, which in a few left the potential's cell as it was.", "In our tests the cohesive energies of 22 transition metals missed by 0.4 eV per atom on average, and a compound carries its elements' errors in proportion.", "The states at the Fermi level are averaged over about 0.1 eV.", "A label such as Nb1 counts that element's sites, in the structure's order.", "The formation energy is relative to ferromagnetic fcc Co (lower in r²SCAN+rVV10 than its usual form), bcc Nb and trigonal Te.", "Our list of phases has no other structure of this formula, so none was compared.", "r²SCAN+rVV10 can give a metal moments that are too large, or that the real one lacks, and can choose the wrong order."], "caution": "Some of these results are doubtful; see the notes after them.", "values": {"formation_energy_eV_per_atom": -0.41, "energy_above_hull_meV_per_atom": 48, "cohesive_energy_eV_per_atom": 4.19, "band_gap_eV": 0.0, "states_at_fermi_level_per_eV_per_atom": 0.48, "unenhanced_sommerfeld_coefficient_mJ_per_K2_per_mol_of_atoms": 1.14, "density_g_per_cm3": 7.12, "volume_Å3_per_atom": 26.39, "magnetic_order": "ferrimagnetic", "kind_of_order_is_decided_in_this_method": false, "net_moment_μB_per_formula_unit": 0.87, "formation_energy_with_spin_orbit_eV_per_atom": -0.404, "band_gap_with_spin_orbit_eV": 0.0, "states_at_fermi_level_with_spin_orbit_per_eV_per_atom": 0.53, "dimensions_of_bonding": 2, "is_polar": false, "nearest_neighbours_Å": {"Co–Te": 2.57, "Nb–Te": 2.8}, "neighbours": {"Co": "6 Te at 2.57 Å [distorted CoTe₆ trigonal prism]", "Nb1 and Nb2": "6 Te at 2.80 to 2.81 Å [NbTe₆ trigonal prism]", "Te1, Te3 and Te4": "3 Nb at 2.80 to 2.81 Å", "Te2": "3 Co at 2.57 Å and 1 Te at 2.87 Å"}, "shortest_distances_of_other_pairs_Å": {"Co–Co": 3.69, "Nb–Nb": 3.69}, "lowest_mixture_of_other_formulas": [{"formula": "NbTe2", "space_group": "C2/m", "share_of_atoms": 0.75, "formation_energy_eV_per_atom": -0.547, "structure_is_from": "the Materials Project"}, {"formula": "CoTe2", "space_group": "Pnnm", "share_of_atoms": 0.25, "formation_energy_eV_per_atom": -0.192, "structure_is_from": "the Materials Project"}], "energy_above_that_mixture_meV_per_atom": 48}, "structure": {"cell": {"a": 3.694, "c": 26.794}, "sites": [["Co", "1a", 0, 0, 0], ["Nb", "1d", "1/3", "2/3", 0.5], ["Nb", "2g", 0, 0, 0.2394], ["Te", "2g", 0, 0, 0.4319], ["Te", "2h", "1/3", "2/3", 0.0535], ["Te", "2i", "2/3", "1/3", 0.1716], ["Te", "2i", "2/3", "1/3", 0.3074]], "relaxed_in": "r²SCAN+rVV10", "before_relaxation": {"source": "a calculated one, made by putting other elements into a structure from the Materials Project or the Crystallography Open Database and relaxing it with the learned potential PET-OMat", "space_group": "P-6m2", "cell": {"a": 3.704, "c": 26.832}, "sites": [["Co", "1a", 0, 0, 0], ["Nb", "1d", "1/3", "2/3", 0.5], ["Nb", "2g", 0, 0, 0.2389], ["Te", "2g", 0, 0, 0.4314], ["Te", "2h", "1/3", "2/3", 0.0544], ["Te", "2i", "2/3", "1/3", 0.1705], ["Te", "2i", "2/3", "1/3", 0.3075]]}}, "notes_on_the_results": {"notes": ["Through its 6 Te, Co shares edges with 6 Co. Through its 6 Te, each Nb shares edges with 6 Nb.", "The strongest bonds, judged by their lengths, form layers, and the shortest contact between those is Te–Te at 3.81 Å.", "The magnetic order is undecided, since the lowest states are too close to rank with confidence.", "In its magnetic order, a distortion shifts atoms by up to 0.01 Å, which is averaged out in the structure that is given."]}, "run_times": {"relaxation_and_ground_state": ["r²SCAN+rVV10 single point, 2 runs (12 atoms): 18 s (200 k-points, light settings) and 23 s (36 k-points, spin-polarised) on 4 vCPUs (AMD EPYC).", "r²SCAN+rVV10 single point, 12 runs (spin-polarised, light settings): from 16 s (12 atoms, 200 k-points) to 67 s (24 atoms, 100 k-points) on 16 vCPUs (AMD EPYC), summing to 6.9 min.", "r²SCAN+rVV10 relaxation, 10 runs (spin-polarised): from 36 s (12 atoms, 338 k-points, 4 steps) to 4.5 min (24 atoms, 196 k-points, 6 steps) on 16 vCPUs (AMD EPYC), summing to 17 min.", "r²SCAN+rVV10 single point, 5 runs (12 atoms, spin-polarised, light settings): from 28 s (162 k-points) to 63 s (200 k-points) on 16 vCPUs (AMD EPYC), summing to 3.7 min.", "r²SCAN+rVV10 single point with band energies (12 atoms, 392 k-points, bands at 107 k-points, spin-polarised): 56 s on 16 vCPUs (AMD EPYC).", "r²SCAN+rVV10 single point with density of states (12 atoms, 144 k-points, 1,152-point k-mesh for the density of states, spin-polarised): 37 s on 16 vCPUs (AMD EPYC).", "r²SCAN+rVV10+SOC single point with density of states (12 atoms, 144 k-points, 1,152-point k-mesh for the density of states): 2.1 min on 16 vCPUs (AMD EPYC).", "Together these used 8.3 vCPU-hours."]}}